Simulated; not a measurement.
{"material": "amorphous Si₂₄S₇₆", "nominal_atomic_percent": {"S": 76.0, "Si": 24.0}, "how_its_cells_were_made": "A learned potential (a NEP) cooled 6 melts of about 100 atoms (starting temperature 1200 K) at 0.7 K/ps, under 0.3 GPa, and another, PET-MAD, annealed them. VASP, in r²SCAN+rVV10 without spin, then relaxed each glass's atoms and volume at 0 K. The melts were cooled under a load, which was chosen to bring six trial glasses near their measured densities. So fast a quench leaves more disorder than a real glass has, and the composition may really crystallise or unmix.", "cells": 6, "density": {"method": "The volume that VASP's r²SCAN+rVV10 gave after the learned potential's quench.", "known_error": "It was about 4% under the measured density in 32 chalcogenide glasses and films.", "g_per_cm3": 1.87}, "thermal_conductivity": {"method": "Calculated by the harmonic theory of Allen and Feldman, in r²SCAN+rVV10 without spin, by our plane-wave PAW DFT code. That relaxed each cell's atoms again at its volume, to 0.003 eV/Å, and found its force constants by perturbation theory, at 300 eV and Γ. They were interpolated to 4×4×4 wavevectors, with the long-ranged forces of the Born charges. A mode's diffusivity sums its couplings to the others by the heat flux, and we gave that sum's delta function a Gaussian's standard deviation of 0.75 to 0.77 meV, which is four spacings of the lower half of the modes. The modes have Bose–Einstein statistics, and the structure is frozen at every temperature. Anharmonicity, the long free paths of sound waves, any electrons' heat and a film's interfaces are left out.", "known_error": "It usually reads low, and it failed its check on changes. For about 35 chalcogenide glasses and films at room temperature, it gave a median of about 0.75 of the measured value, and 0.6 to 1.15 for eight in ten. Most bulk selenides read about 0.7, as did Ge₂Sb₂Te₅, the best-measured film, while one laboratory's films and two Te-rich glasses mostly read high. It followed the changes among bulk Ge–Ga–Se glasses, but among like tellurides it did worse than assuming none. Other temperatures are unchecked, and many such glasses soften or crystallise below 600 K.", "numerical_tests": "In tests on about ten chalcogenide cells, another k-point moved the value at 300 K by up to 4%, and the recommended 500 eV by about 1% at most. Leaving out the Born charges' forces lowered it by 2 to 6%. VASP's force constants, with our own sum, gave 7% more in one cell. Twice the atoms moved GeSe₂'s by −1 ± 3%.", "cautions": ["Some of these results are doubtful; see the notes after them."], "at_300_k_w_per_m_k": 0.2, "its_standard_error_over_the_cells": 0.006, "by_cell_at_300_k_w_per_m_k": {"1": 0.175, "2": 0.207, "3": 0.191, "4": 0.212, "5": 0.209, "6": 0.206}, "thermal_diffusivity_at_300_k_mm2_per_s": 0.161, "by_temperature_w_per_m_k": {"100 K": 0.15, "150 K": 0.171, "200 K": 0.185, "250 K": 0.194, "300 K": 0.2, "400 K": 0.207, "500 K": 0.211, "600 K": 0.214}, "notes_on_the_results": {"cautions": ["In cells 2, 4 and 5, some interpolated modes away from Γ are imaginary, and are left out.", "In cell 1, halving or doubling the Gaussian changes the value at 300 K by 19%.", "In cell 1, halving or doubling the Gaussian changes the value at 100 K by 14%."]}}, "minimum_thermal_conductivity": {"method": "Cahill and Pohl's formula, for comparison, with the speeds of sound from Voigt's averages of VASP's r²SCAN+rVV10 elastic constants. For those a learned potential proposed how the ions follow a strain.", "known_error": "It reads high. For about 35 chalcogenides, the value at 300 K was a median 1.3 times the measured one, and 1.1 to 2.1 for eight in ten. Such cells' Young's moduli average about 14% under the measured ones, so the speeds are probably a little low.", "longitudinal_and_transverse_speeds_km_per_s": [2.71, 1.49], "at_300_k_w_per_m_k": 0.34, "at_high_temperature_w_per_m_k": 0.35}, "thermodynamics": {"method": "Our harmonic sums over the same r²SCAN+rVV10 modes of our DFT code, at constant volume.", "known_error": "They weren't checked against measurements. They leave out anharmonicity, expansion, the glass transition and the configurational entropy.", "heat_capacity_j_per_g_k": {"100 K": 0.348, "150 K": 0.468, "200 K": 0.557, "250 K": 0.619, "300 K": 0.663, "400 K": 0.715, "500 K": 0.744, "600 K": 0.76}, "vibrational_entropy_at_300_k_j_per_k_and_mole_of_atoms": 27.6, "zero_point_energy_mev_per_atom": 52.8}, "vibrations": {"method": "Our sums over the same harmonic r²SCAN+rVV10 modes and Allen–Feldman diffusivities of our DFT code, with the cells pooled. A participation ratio is 1 where all atoms share a mode's energy equally.", "known_error": "They weren't checked against measurements. In four cells of various glasses, VASP's wavenumbers agreed within about 5 cm⁻¹ (root mean square). So small a cell describes the lowest band poorly, and overstates a localised mode's participation ratio.", "columns": ["per cent of the modes", "their mean diffusivity in mm²/s", "per cent of the conductivity at 300 K", "their mean participation ratio at Γ", "per cent of the infrared intensity at Γ, by the Born charges of every cell"], "by_wavenumber_per_cm": {"0 to 50": [8.8, 0.441, 29.1, 0.44, 0.0], "50 to 100": [11.9, 0.275, 24.3, 0.4, 0.1], "100 to 150": [11.3, 0.184, 15.2, 0.37, 0.3], "150 to 200": [11.3, 0.145, 11.6, 0.4, 1.1], "200 to 250": [9.6, 0.094, 6.1, 0.3, 1.5], "250 to 300": [4.3, 0.046, 1.3, 0.18, 0.4], "300 to 350": [1.6, 0.026, 0.3, 0.18, 0.2], "350 to 400": [5.4, 0.039, 1.2, 0.17, 1.7], "400 to 450": [11.1, 0.022, 1.3, 0.12, 8.4], "450 to 500": [7.6, 0.071, 2.6, 0.11, 45.2], "500 to 550": [6.3, 0.14, 4.0, 0.15, 22.5], "550 to 600": [7.6, 0.079, 2.5, 0.17, 15.7], "600 to 650": [3.1, 0.048, 0.6, 0.13, 2.7]}}, "dielectric_response": {"method": "Perturbation theory in r²SCAN+rVV10 by our DFT code, on one shifted k-point, with the ions' part from the harmonic modes at Γ. One soft mode can dominate that part in a cell, so these are medians over every cell.", "known_error": "These weren't checked against measurements, and defect levels in a quenched cell's gap can inflate them. In 99 chalcogenide cells the electronic constant was a median 6% above that of a method in VASP, and the static one 9%.", "electronic_dielectric_constant": 3.78, "static_dielectric_constant": 4.61, "mean_born_charges_e": {"S": -0.73, "Si": 2.33}}, "run_times": ["r²SCAN+rVV10 relaxation, perturbation theory with a field and Allen–Feldman sums in our DFT code, 6 runs (100 atoms): 388 to 478 s each on 16 vCPUs (AMD EPYC)."]}